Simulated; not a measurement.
{"formula": "SrMgMn(PO4)2", "space_group": "P-1", "property": "relaxed structure and formation energy", "method": {"name": "r²SCAN+U (U = 1.7 eV on Mn)", "program": "dft", "known_error": "On oxides and halides with a U in our tests, it missed measured formation enthalpies by 0.03 eV per atom and volumes by 1% on average. Its competing phases and elements may have used any of our builds. Put on one zero, their energies agreed within 0.13 meV per atom in nine of ten, but about one magnetic run in fifty ended in another state."}, "notes": ["A learned potential took the relaxation's first steps, and DFT finished it. No distortion of lower symmetry was looked for, except any that an order of spins or orbitals brings, so the crystal may be unstable against one.", "The hull is built from a list of measured and predicted phases of these elements, in the same method. Most of those were relaxed by a learned potential and then loosely by DFT, which in a few left the potential's cell as it was.", "The energies of the metals with a U, and of O₂, F₂ and Cl₂, each have a shift that is fitted to measured formation enthalpies.", "A label such as P1 counts that element's sites, in the structure's order.", "Our list of phases has no other structure of this formula, so none was compared.", "Its gap is called direct or indirect in the zone of the magnetic cell, which is twice as large as the crystal's primitive cell and folds its bands.", "In our tests on oxides of divalent Mn or Ni, the gap in r²SCAN with a U was mostly too narrow, by up to 1.8 eV.", "r²SCAN+U can choose the wrong magnetic order, or give one to a crystal that really has none."], "structure": {"cell": {"a": 5.548, "b": 6.716, "c": 9.415, "alpha": 110.05, "beta": 101.53, "gamma": 98.05}, "sites": [["Sr", "2i", 0.2525, 0.2989, 0.051], ["Mg", "2i", 0.002, 0.0948, 0.3505], ["Mn", "2i", 0.3657, 0.6633, 0.4426], ["P", "2i", 0.1635, 0.4764, 0.6989], ["P", "2i", 0.3855, 0.9201, 0.2285], ["O", "2i", 0.0242, 0.2358, 0.5861], ["O", "2i", 0.0351, 0.384, 0.3177], ["O", "2i", 0.1737, 0.9558, 0.1133], ["O", "2i", 0.2548, 0.5025, 0.8683], ["O", "2i", 0.3271, 0.6874, 0.2214], ["O", "2i", 0.3498, 0.0236, 0.7938], ["O", "2i", 0.3674, 0.0736, 0.3918], ["O", "2i", 0.3877, 0.5496, 0.6393]], "relaxed_in": "r²SCAN+U (U = 1.7 eV on Mn)", "before_relaxation": {"source": "a calculated one from the Materials Project", "space_group": "P-1", "cell": {"a": 5.565, "b": 6.989, "c": 9.499, "alpha": 110.89, "beta": 101.49, "gamma": 97.92}, "sites": [["Sr", "2i", 0.2494, 0.302, 0.0493], ["Mg", "2i", 0.007, 0.1153, 0.3461], ["Mn", "2i", 0.3702, 0.6627, 0.4414], ["P", "2i", 0.16, 0.478, 0.6992], ["P", "2i", 0.3874, 0.9202, 0.2284], ["O", "2i", 0.0125, 0.2509, 0.5765], ["O", "2i", 0.0379, 0.3809, 0.3042], ["O", "2i", 0.1812, 0.9537, 0.1087], ["O", "2i", 0.2565, 0.4934, 0.8657], ["O", "2i", 0.3272, 0.6946, 0.2216], ["O", "2i", 0.3434, 0.0267, 0.7904], ["O", "2i", 0.3641, 0.0751, 0.3907], ["O", "2i", 0.3846, 0.553, 0.6403]]}}, "values": {"formation_energy_eV_per_atom": -2.865, "energy_above_hull_meV_per_atom": 15, "band_gap_eV": 4.24, "gap_is_direct": true, "least_direct_gap_eV": 4.24, "density_g_per_cm3": 3.77, "volume_Å3_per_atom": 12.09, "magnetic_order": "antiferromagnetic", "kind_of_order_is_decided_in_this_method": true, "net_moment_μB_per_formula_unit": 0.0, "dimensions_of_bonding": 3, "is_polar": false, "nearest_neighbours_Å": {"P–O": 1.51, "Mg–O": 2.01, "Mn–O": 2.05, "Sr–O": 2.47}, "neighbours": {"Sr": "8 O at 2.47 to 2.93 Å [1 more O at 3.39 Å]", "Mg": "6 O (4 at 2.01 to 2.06 and 2 at 2.48 to 2.54 Å)", "Mn": "6 O at 2.05 to 2.35 Å [MnO₆ octahedron, uneven bonds, angles 66 to 109°]", "P1 and P2": "4 O at 1.51 to 1.58 Å", "O1": "1 P at 1.58 Å, 2 Mg at 2.06 and 2.48 Å and 1 Mn at 2.35 Å", "O2": "1 P at 1.56 Å, 1 Mg at 2.06 Å, 1 Mn at 2.22 Å and 1 Sr at 2.92 Å", "O3": "1 P at 1.54 Å, 1 Mg at 2.54 Å and 2 Sr at 2.55 and 2.57 Å", "O4": "1 P at 1.51 Å and 2 Sr at 2.54 and 2.70 Å", "O5": "1 P at 1.53 Å, 1 Mn at 2.11 Å (P–O–Mn 114°) and 1 Sr at 2.47 Å", "O6": "1 P at 1.54 Å, 1 Mg at 2.01 Å and 1 Sr at 2.70 Å", "O7": "1 P at 1.56 Å, 1 Mg at 2.02 Å and 1 Mn at 2.05 Å", "O8": "1 P at 1.55 Å, 2 Mn at 2.17 and 2.22 Å and 1 Sr at 2.93 Å"}, "shortest_distances_of_other_pairs_Å": {"Mg–P": 2.82, "Mn–Mn": 3.18, "Mg–Mn": 3.31, "Mg–Mg": 3.47, "Sr–Mn": 3.53, "Sr–Mg": 3.64}, "lowest_mixture_of_other_formulas": [{"formula": "SrMn2(PO4)2", "space_group": "P-1", "share_of_atoms": 0.5, "formation_energy_eV_per_atom": -2.712, "structure_is_from": "the Materials Project"}, {"formula": "Mg3(PO4)2", "space_group": "P2_1/c", "share_of_atoms": 0.333, "formation_energy_eV_per_atom": -2.946, "structure_is_from": "the Materials Project"}, {"formula": "Sr3(PO4)2", "space_group": "R-3m", "share_of_atoms": 0.167, "formation_energy_eV_per_atom": -3.253, "structure_is_from": "the Materials Project"}], "energy_above_that_mixture_meV_per_atom": 15}, "notes_on_the_results": {"notes": ["Through its 8 O, Sr shares a face with 1 Mn, edges with 2 Sr, 2 Mg and 1 P, and corners with 1 Mn and 6 P. Through its 6 O, Mg shares edges with 2 Sr, 1 Mg and 1 P, and corners with 4 Mn and 4 P. Through its 6 O, Mn shares a face with 1 Sr, edges with 1 Mn and 1 P, and corners with 1 Sr, 4 Mg and 4 P. Through its 4 O, P1 shares edges with 1 Sr and 1 Mn, and corners with 2 Sr, 3 Mg and 2 Mn. Through its 4 O, P2 shares an edge with 1 Mg, and corners with 4 Sr, 1 Mg and 2 Mn.", "The formation energy is relative to fcc Sr (ferromagnetic in r²SCAN, unlike the real metal; the moments lower that metal by about 8 meV per Sr atom), hcp Mg, Mn's fitted energy, black P (measured enthalpies usually start from red P or else from white P, which lies higher) and O₂'s fitted energy.", "Occupations of the d shells' natural orbitals, out of 1 for each spin, with U = 1.7 eV on Mn: Mn, majority 1.00 × 3, 0.99 × 2 and minority 0.09, 0.08, 0.03 × 2, 0.02."]}, "run_times": {"relaxation_and_ground_state": ["The learned potential PET-OMat, first guess at the structure, which DFT may not use (26 atoms): 17 s on 4 vCPUs (AMD EPYC).", "r²SCAN+U single point, 25 runs (spin-polarised): from 10 s (26 atoms, 40 k-points, light settings) to 69 s (52 atoms, 72 k-points) on 16 vCPUs (AMD EPYC), summing to 8.1 min.", "r²SCAN+U relaxation (26 atoms, 36 k-points, spin-polarised, 9 steps): 34 s on 16 vCPUs (AMD EPYC).", "r²SCAN+U single point with band energies, 2 runs (52 atoms, 72 k-points, spin-polarised): 72 s (bands at 22 k-points) and 87 s (bands at 76 k-points) on 16 vCPUs (AMD EPYC).", "Together these used 3.0 vCPU-hours."]}}